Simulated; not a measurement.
{"formula": "Ti5Ta2Co2Zn", "space_group": "P4/mbm", "property": "relaxed structure and formation energy", "method": {"name": "r²SCAN", "program": "dft", "known_error": "On alloys and other crystals with few anions or none in our tests, it missed measured formation enthalpies by 0.05 eV per atom and volumes by 1.5% on average. Its competing phases and elements may have used any of our builds. Put on one zero, their energies agreed within 0.13 meV per atom in nine of ten, but about one magnetic run in fifty ended in another state."}, "notes": ["A learned potential took the relaxation's first steps, and DFT finished it. No distortion of lower symmetry was looked for, except any that an order of spins or orbitals brings, so the crystal may be unstable against one.", "The values with spin–orbit coupling rest on a further run, with no atom moved. All the others leave it out.", "The hull is built from a list of measured and predicted phases of these elements, in the same method. Most of those were relaxed by a learned potential and then loosely by DFT, which in a few left the potential's cell as it was.", "In our tests the cohesive energies of 22 transition metals missed by 0.4 eV per atom on average, and a compound carries its elements' errors in proportion.", "The states at the Fermi level are averaged over about 0.1 eV.", "A label such as Ti1 counts that element's sites, in the structure's order.", "Our list of phases has no other structure of this formula, so none was compared.", "r²SCAN puts the magnetic metals Cr, Fe and Co too low in energy beside many of their compounds, so one that has been made can seem unstable, most of all where that element is among its competing phases. In our tests, the formation energies of CoSb, Co₂P, Zr₂Co, HfCo₂, FeGe, FeSi and Cr₃Si lay about 0.1 to 0.2 eV per atom above measured ones, but those of Pt's alloys with Cr or Fe (CrPt₃, FePt, FePt₃ and Fe₃Pt) lay about as far below."], "structure": {"cell": {"a": 10.165, "c": 3.024}, "sites": [["Ti", "2c", 0, 0.5, 0.5], ["Ti", "8j", 0.063, 0.2065, 0.5], ["Ta", "4g", 0.175, 0.675, 0], ["Co", "4g", 0.3717, 0.8717, 0], ["Zn", "2a", 0, 0, 0]], "relaxed_in": "r²SCAN", "before_relaxation": {"source": "a calculated one from the Alexandria database", "space_group": "P4/mbm", "cell": {"a": 10.207, "c": 3.045}, "sites": [["Ti", "2c", 0, 0.5, 0.5], ["Ti", "8j", 0.0632, 0.2064, 0.5], ["Ta", "4g", 0.1747, 0.6747, 0], ["Co", "4g", 0.3717, 0.8717, 0], ["Zn", "2a", 0, 0, 0]]}}, "values": {"formation_energy_eV_per_atom": -0.12, "energy_above_hull_meV_per_atom": 102, "cohesive_energy_eV_per_atom": 5.15, "band_gap_eV": 0.0, "states_at_fermi_level_per_eV_per_atom": 0.7, "unenhanced_sommerfeld_coefficient_mJ_per_K2_per_mol_of_atoms": 1.66, "density_g_per_cm3": 8.34, "volume_Å3_per_atom": 15.63, "magnetic_order": "none", "formation_energy_with_spin_orbit_eV_per_atom": -0.123, "band_gap_with_spin_orbit_eV": 0.0, "states_at_fermi_level_with_spin_orbit_per_eV_per_atom": 0.71, "dimensions_of_bonding": 3, "is_polar": false, "nearest_neighbours_Å": {"Ti–Co": 2.36, "Ti–Zn": 2.67, "Ta–Co": 2.83}, "neighbours": {"Ti1": "4 Co at 2.38 Å, 4 Ta at 2.93 Å and 6 Ti (2 at 3.02 and 4 at 3.05 Å)", "Ti2": "2 Co at 2.36 Å (80° apart), 2 Zn at 2.67 Å, 5 Ti (2 at 3.02, 1 at 3.05 and 2 at 3.10 Å) and 4 Ta (2 at 3.08 and 2 at 3.10 Å)", "Ta": "3 Co (1 at 2.83 and 2 at 3.12 Å), 10 Ti (2 at 2.93, 4 at 3.08 and 4 at 3.10 Å) and 2 Ta at 3.02 Å", "Co": "6 Ti (4 at 2.36 and 2 at 2.38 Å), 3 Ta (1 at 2.83 and 2 at 3.12 Å) and 2 Co at 3.02 Å", "Zn": "8 Ti at 2.67 Å and 2 Zn at 3.02 Å"}, "shortest_distances_of_other_pairs_Å": {"Ta–Zn": 3.75, "Co–Zn": 4.0}, "lowest_mixture_of_other_formulas": [{"formula": "Ti4CoZn", "space_group": "P4/mmm", "share_of_atoms": 0.6, "formation_energy_eV_per_atom": -0.23, "structure_is_from": "OQMD"}, {"formula": "TiCo", "space_group": "Pm-3m", "share_of_atoms": 0.2, "formation_energy_eV_per_atom": -0.408, "structure_is_from": "the Materials Project"}, {"formula": "Ta", "space_group": "P-42_1m", "share_of_atoms": 0.2, "formation_energy_eV_per_atom": -0.01, "lies_below_the_elements_reference": true, "structure_is_from": "the Materials Project"}], "energy_above_that_mixture_meV_per_atom": 102}, "notes_on_the_results": {"notes": ["The formation energy is relative to ω-Ti (lower in r²SCAN than its usual form), bcc Ta, ferromagnetic fcc Co (lower in r²SCAN than its usual form) and hcp Zn.", "No lower state came from starting with parallel or opposed spins."]}, "run_times": {"relaxation_and_ground_state": ["The learned potential PET-OMat, first guess at the structure, which DFT may not use (20 atoms): 8 s on 4 vCPUs (AMD EPYC).", "r²SCAN single point, 5 runs (20 atoms): from 38 s (108 k-points, light settings) to 83 s (108 k-points, spin-polarised, light settings) on 4 vCPUs (Intel Xeon), summing to 5.1 min.", "r²SCAN single point, 11 runs: from 12 s to 52 s (both of those: 20 atoms, 108 k-points, spin-polarised, light settings) on 16 vCPUs (Intel Xeon), summing to 6.7 min.", "r²SCAN relaxation (20 atoms, 126 k-points, 4 steps): 28 s on 16 vCPUs (Intel Xeon).", "r²SCAN single point with band energies (20 atoms, 144 k-points, bands at 102 k-points): 39 s on 16 vCPUs (Intel Xeon).", "r²SCAN single point with density of states (20 atoms, 90 k-points, 720-point k-mesh for the density of states): 16 s on 16 vCPUs (Intel Xeon).", "r²SCAN+SOC single point with density of states (20 atoms, 90 k-points, 720-point k-mesh for the density of states): 74 s on 16 vCPUs (Intel Xeon).", "Together these used 2.8 vCPU-hours."]}}